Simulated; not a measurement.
{"formula": "CrPN3", "space_group": "Amm2", "property": "electric field gradients and quadrupole couplings", "method": {"name": "r²SCAN", "program": "dft", "known_error": "In our tests on 74 crystals, none a known magnet or with a U, 83 quadrupole couplings lay typically 10% from the measured ones, but small ones can be far off, and in four salts with nearly degenerate d orbitals Fe's Mössbauer splittings were mostly 1.6 to 3 times too large."}, "notes": ["The gradients are for atoms at rest. Vzz is the tensor's principal value of largest size. A coupling is the size of eQVzz/h, for the isotope's tabulated quadrupole moment Q (Stone, IAEA, INDC(NDS)-0833, 2021). A site's number counts its element's sites in the structure's order.", "The gradients are those of the magnetic state, whose order, uneven filling of the orbitals or slight distortion can give a site a gradient or an asymmetry that the structure's symmetry forbids. Where it makes a site's atoms differ, the largest is given. An NQR line leaves out the hyperfine field of that order, which would split it.", "The remaining notes are on the crystal's structure and ground state.", "r²SCAN can give a metal moments that are too large, or that the real one lacks, and can choose the wrong order."], "caution": "Some of these results are doubtful; see the notes after them.", "values": {"sites": {"Cr": {"Vzz_1e21_V_per_m2": 11.9, "asymmetry": 0.56, "isotope": "53Cr", "quadrupole_coupling_size_MHz": 43.1, "highest_NQR_line_MHz": 22.6}, "P": {"Vzz_1e21_V_per_m2": -4.26, "asymmetry": 0.44}, "N1": {"Vzz_1e21_V_per_m2": -6.02, "asymmetry": 0.45, "Vzz_axis": "along b", "isotope": "14N", "quadrupole_coupling_size_MHz": 2.98, "highest_NQR_line_MHz": 2.57}, "N2": {"Vzz_1e21_V_per_m2": 2.44, "asymmetry": 0.07, "Vzz_axis": "towards a neighbouring P", "isotope": "14N", "quadrupole_coupling_size_MHz": 1.2, "highest_NQR_line_MHz": 0.926}}}, "structure": {"cell": {"a": 2.742, "b": 5.22, "c": 8.365}, "sites": [["Cr", "2a", 0, 0, 0], ["P", "2b", 0.5, 0, 0.3422], ["N", "2a", 0, 0, 0.227], ["N", "4e", 0.5, 0.2407, 0.9447]], "relaxed_in": "r²SCAN", "starting_structure": "a calculated one from the Alexandria database"}, "ground_state": {"method": "r²SCAN", "program": "dft", "energy_above_hull_meV_per_atom": 157, "magnetic_order": "antiferromagnetic"}, "notes_on_the_results": {"notes": ["By Löwdin's projections, N1's p orbital along the axis of Vzz holds 1.64 electrons, and the two across it 1.37 each on average; N2's p orbital along the axis of Vzz holds 1.36 electrons, and the two across it 1.49 each on average. These counts move charge from anions to cations, so they compare only between sites with like neighbours, and to about 0.03 electron. In our tests such counts followed large changes of a gradient, but not always those of about 10%.", "At Cr and P, a coarser mesh of k-points may change the gradient by up to a quarter, or by 0.04 × 10²¹ V/m² where it is small.", "The remaining notes are on the crystal's structure and ground state.", "Against the structure on which the magnetic orders were first compared, the lowest one's relaxation strains the crystal by up to 1.5% and shifts atoms by up to 0.05 Å."]}, "run_times": {"this_property": ["r²SCAN single point with electric field gradients, 2 runs (10 atoms, spin-polarised): 30 s (1,536 k-points) and 78 s (3,456 k-points) on 16 vCPUs (Intel Xeon).", "r²SCAN single point (10 atoms, 720 k-points, spin-polarised): 21 s on 16 vCPUs (Intel Xeon).", "Together these used 34 vCPU-minutes."]}}